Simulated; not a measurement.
{"formula": "Rb2H7P3O9", "space_group": "P-1", "property": "electric field gradients and quadrupole couplings", "method": {"name": "r²SCAN", "program": "dft", "known_error": "In our tests on 74 crystals, 83 quadrupole couplings of various elements lay typically 10% from the measured ones, and within 25% four times in five, though small ones can be far off."}, "notes": ["The gradients are for atoms at rest. Vzz is the tensor's principal value of largest size. A coupling is the size of eQVzz/h, for the isotope's tabulated quadrupole moment Q (Stone, IAEA, INDC(NDS)-0833, 2021). A site's number counts its element's sites in the structure's order.", "Our tests had no ²H. Where water or a CH₃, NH₃ or NH₄ group turns, a measured coupling is an average, and can be far smaller.", "The remaining notes are on the crystal's structure and ground state.", "The gap in r²SCAN is typically 20 to 30% too narrow, by our tests."], "caution": "Some of these results are doubtful; see the notes after them.", "structure": {"cell": {"a": 7.783, "b": 8.731, "c": 9.32, "alpha": 79.57, "beta": 67.25, "gamma": 88.53}, "sites": [["Rb", "2i", 0.0921, 0.0772, 0.1504], ["Rb", "2i", 0.1951, 0.5935, 0.0966], ["H", "2i", 0.148, 0.5952, 0.5001], ["H", "2i", 0.2466, 0.9119, 0.4248], ["H", "2i", 0.1978, 0.2552, 0.6353], ["H", "2i", 0.347, 0.2856, 0.2635], ["H", "2i", 0.4264, 0.5065, 0.664], ["H", "2i", 0.4296, 0.9068, 0.622], ["H", "2i", 0.4568, 0.8265, 0.2208], ["P", "2i", 0.0306, 0.7217, 0.512], ["P", "2i", 0.3525, 0.359, 0.7527], ["P", "2i", 0.4448, 0.8955, 0.7684], ["O", "2i", 0.0044, 0.2414, 0.6389], ["O", "2i", 0.1347, 0.3172, 0.3333], ["O", "2i", 0.1472, 0.8595, 0.5268], ["O", "2i", 0.1799, 0.3721, 0.893], ["O", "2i", 0.2577, 0.9048, 0.8961], ["O", "2i", 0.3289, 0.2612, 0.6363], ["O", "2i", 0.4027, 0.9849, 0.2536], ["O", "2i", 0.4831, 0.2738, 0.1993], ["O", "2i", 0.4823, 0.7126, 0.206]], "relaxed_in": "r²SCAN", "starting_structure": "a measured one from the Crystallography Open Database"}, "values": {"sites": {"Rb1": {"Vzz_1e21_V_per_m2": 2.21, "asymmetry": 0.03, "Vzz_axis": "at 84° to its shortest bond (to O)", "isotope": "87Rb", "quadrupole_coupling_size_MHz": 7.12, "highest_NQR_line_MHz": 3.56}, "Rb2": {"Vzz_1e21_V_per_m2": 2.09, "asymmetry": 1.0, "isotope": "87Rb", "quadrupole_coupling_size_MHz": 6.75, "highest_NQR_line_MHz": 3.9}, "H1": {"Vzz_1e21_V_per_m2": 1.67, "asymmetry": 0.01, "isotope": "2H", "quadrupole_coupling_size_MHz": 0.115, "highest_NQR_line_MHz": 0.087}, "H2": {"Vzz_1e21_V_per_m2": 2.67, "asymmetry": 0.12, "isotope": "2H", "quadrupole_coupling_size_MHz": 0.185, "highest_NQR_line_MHz": 0.144}, "H3": {"Vzz_1e21_V_per_m2": 2.02, "asymmetry": 0.12, "isotope": "2H", "quadrupole_coupling_size_MHz": 0.139, "highest_NQR_line_MHz": 0.109}, "H4": {"Vzz_1e21_V_per_m2": 2.46, "asymmetry": 0.12, "isotope": "2H", "quadrupole_coupling_size_MHz": 0.17, "highest_NQR_line_MHz": 0.133}, "H5": {"Vzz_1e21_V_per_m2": 1.68, "asymmetry": 0.02, "isotope": "2H", "quadrupole_coupling_size_MHz": 0.116, "highest_NQR_line_MHz": 0.088}, "H6": {"Vzz_1e21_V_per_m2": 1.7, "asymmetry": 0.01, "isotope": "2H", "quadrupole_coupling_size_MHz": 0.118, "highest_NQR_line_MHz": 0.088}, "H7": {"Vzz_1e21_V_per_m2": 1.9, "asymmetry": 0.14, "isotope": "2H", "quadrupole_coupling_size_MHz": 0.131, "highest_NQR_line_MHz": 0.103}, "P1": {"Vzz_1e21_V_per_m2": 3.79, "asymmetry": 0.14}, "P2": {"Vzz_1e21_V_per_m2": 4.17, "asymmetry": 0.96}, "P3": {"Vzz_1e21_V_per_m2": 4.5, "asymmetry": 0.55}, "O1": {"Vzz_1e21_V_per_m2": 7.45, "asymmetry": 0.27, "isotope": "17O", "quadrupole_coupling_size_MHz": 4.61, "highest_NQR_line_MHz": 1.36}, "O2": {"Vzz_1e21_V_per_m2": 7.87, "asymmetry": 0.16, "isotope": "17O", "quadrupole_coupling_size_MHz": 4.87, "highest_NQR_line_MHz": 1.45}, "O3": {"Vzz_1e21_V_per_m2": 11.2, "asymmetry": 0.76, "isotope": "17O", "quadrupole_coupling_size_MHz": 6.91, "highest_NQR_line_MHz": 1.9}, "O4": {"Vzz_1e21_V_per_m2": 6.63, "asymmetry": 0.07, "isotope": "17O", "quadrupole_coupling_size_MHz": 4.1, "highest_NQR_line_MHz": 1.23}, "O5": {"Vzz_1e21_V_per_m2": 7.16, "asymmetry": 0.05, "isotope": "17O", "quadrupole_coupling_size_MHz": 4.43, "highest_NQR_line_MHz": 1.33}, "O6": {"Vzz_1e21_V_per_m2": 10.8, "asymmetry": 0.64, "isotope": "17O", "quadrupole_coupling_size_MHz": 6.67, "highest_NQR_line_MHz": 1.87}, "O7": {"Vzz_1e21_V_per_m2": 7.67, "asymmetry": 0.3, "isotope": "17O", "quadrupole_coupling_size_MHz": 4.75, "highest_NQR_line_MHz": 1.4}, "O8": {"Vzz_1e21_V_per_m2": 10.9, "asymmetry": 0.79, "isotope": "17O", "quadrupole_coupling_size_MHz": 6.75, "highest_NQR_line_MHz": 1.85}, "O9": {"Vzz_1e21_V_per_m2": 10.7, "asymmetry": 0.73, "isotope": "17O", "quadrupole_coupling_size_MHz": 6.61, "highest_NQR_line_MHz": 1.83}}}, "ground_state": {"method": "r²SCAN", "program": "dft", "energy_above_hull_meV_per_atom": 19, "magnetic_order": "none"}, "notes_on_the_results": {"notes": ["Where the asymmetry is near 1, Vzz's sign and axis say little."]}, "run_times": {"this_property": ["r²SCAN single point with electric field gradients (42 atoms, 80 k-points): 18 s on 16 vCPUs (AMD EPYC)."]}}